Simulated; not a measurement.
{"step": "Si2H6* + F* → SiH3SiH2* + HF*", "face": "C54-TiSi₂(131)", "about": "Part of a network of reactions for the thermal atomic layer deposition of TiSi2 on itself. The slab was cut from the crystal at rev-vdW-DF2's lattice (a = 4.805, b = 8.267, c = 8.541 Å), and is 7.5 Å thick, with its lowest 50% of atoms held and Si and Ti outermost. In rev-vdW-DF2 its surface energy is 10% above that of the lowest face that was tried, (111), at chemical potentials midway between those of the film's equilibria with its two neighbouring solids. In rev-vdW-DF2's tests of this slab with Cl, CO and an adatom, a finer k-mesh than the energies' moved an energy of adsorption by up to 0.01 eV (0.8%), a wider cell (where the site was the same) by 0.008 eV (0.5%), and more held layers by 0.01 eV (0.7%), where the percentages are of those energies' mean size. By rev-vdW-DF2's static energies this ending would take up more Si even at the film's Si-poor limit, so a lone fragment here binds to a face that would probably be partly covered. The film is taken to be this form of the crystal, though it may grow in another, or be amorphous.", "method": "Plane-wave PAW DFT in our DFT code. rev-vdW-DF2 made the structures and vibrations, from starts that learned potentials proposed, and r²SCAN+rVV10, optB88-vdW and RPBE are single points on those structures. optB88-vdW is close kin to rev-vdW-DF2, so their agreement shows little, and RPBE has no dispersion, so it binds large fragments too weakly. A star marks what is adsorbed. Each fragment is alone in its cell on a clean face, where a film that grows is crowded and rough. Energies are electronic, with no zero-point energy unless they say so. The slab is Ti24Si48, with its lowest 36 atoms held, in a cell of 1.11 nm² by 25 Å, with a dipole correction. Its k-mesh is 2×2 shifted for structures and 3×3 shifted for energies, which are extrapolated from a Gaussian smearing of 0.2 eV. Each energy had a search for lower electronic states. rev-vdW-DF2's also tested for a magnet, and the other methods have spin only where it found one. Wavenumbers are with the slab held still, so by the reduced mass the stretch of a bond to one of its atoms is too low, by up to about half where that atom is much the lighter. Reactants and products are each at their lowest found, and apart, from runs that aren't among those timed here. For a metal complex that any cycle doses, a whole silane, H2, O2, O3 and N2O, that is only among the forms in which it lands from the gas. Atoms count as bonded within 1.22 times the sum of their covalent radii plus 0.1 Å, and hollows of different stacking aren't told apart.", "search": "The learned potential PET-MAD began 18 scans and 40 guesses with the bonds half made, and refined the lowest, which it also tried at 24 other places. Another learned potential climbed from 32 copies of the lowest tops. DFT tried 4 of the lowest paths, and a lower one may exist. Moves between sites and conformers are taken to be faster than the step. One calculator jumped between all these structures, which is the likely cause of any warning on its trajectory's energy.", "known_errors": ["Against 15 barriers of small molecules on Ru, Rh, Ir and NiAl, derived from measurements (three are those of functionals that match molecular beams, one of them RPBE), the mean absolute error was 0.41 eV (46% of the mean size) in rev-vdW-DF2, 0.50 (55%) in r²SCAN+rVV10, 0.35 (39%) in optB88-vdW and 0.16 (18%) in RPBE. On average rev-vdW-DF2 put the 7 from the gas 0.56 eV (77%) too low, the 5 splittings on the surface 0.29 eV (31%) too low and the 3 recombinations 0.28 eV (22%) too high. In rev-vdW-DF2, 29 differences between them of over 0.2 eV (0.87 on average) were 58% off, and 86% had the right sign. So rev-vdW-DF2 missed our pass mark (0.2 eV and 25%, with differences under 50% off and 85% right in sign). RPBE met it. Trends between faces are barely tested. No measured case had a halogen, a precursor or a large ligand, or was on Mo or a silicide.", "A random 162 steps were searched again on PET-MAD alone, about three times as hard and from another seed. In rev-vdW-DF2 its top was over 0.1 eV lower (about 14% of a typical barrier) in 24, and that much higher in 11. Only 10 of the lower ones were converged saddles that lead to the products, and those were at most 0.5 eV lower.", "As a test of the program alone, VASP made r²SCAN+rVV10 single points on the same structures for 1099 steps of smaller fragments without spin. Its barriers differed from our DFT code's by a mean 0.004 eV (0.6% of their mean size), and by at most 0.03."], "outcome": "The top is a saddle that was converged on DFT's forces, with a negative curvature along its mode. DFT relaxations from its two sides gave the structures before and after it. Those could stop at 0.05 eV/Å, so either may be a shelf and no true minimum.", "top_above_the_reactants_eV": {"rev-vdW-DF2": 2.1, "r²SCAN+rVV10": 2.2, "optB88-vdW": 2.2, "RPBE": 2.08, "range": "0.12 eV, 6% of their mean size (0.10 eV without RPBE)"}, "rates": {"about": "By transition-state theory, at kT/h over the highest in free energy of the top and the two sides, with no tunnelling, diffusion or count of equivalent paths. Where two fragments meet, a constant is per site, and is to be multiplied by both coverages. The adsorbate's atoms vibrate harmonically on a rigid slab, with imaginary modes and those under 50 cm⁻¹ raised to that, which understates the entropy of what is loosely bound.", "°C": [200, 300, 400], "forward": {"rev-vdW-DF2_zero_point_change_to_the_top_eV": -0.06, "rev-vdW-DF2_prefactor_over_the_top_at_300_°C_per_s": "3.0e+12", "log10_rate_constant_per_s": {"rev-vdW-DF2": [-9.3, -5.5, -2.8], "r²SCAN+rVV10": [-10.3, -6.3, -3.5], "optB88-vdW": [-10.3, -6.3, -3.5], "RPBE": [-9.1, -5.3, -2.6], "range": [1.2, 1.0, 0.9], "range_without_RPBE": [1.0, 0.8, 0.7]}}, "backward": {"rev-vdW-DF2_zero_point_change_to_the_top_eV": -0.04, "rev-vdW-DF2_prefactor_over_the_top_at_300_°C_per_s": "2.0e+13", "log10_rate_constant_per_s": {"rev-vdW-DF2": [-0.3, 2.1, 3.8], "r²SCAN+rVV10": [-2.1, 0.7, 2.6], "optB88-vdW": [1.5, 3.6, 5.1], "RPBE": [0.8, 3.0, 4.6], "range": [3.6, 2.9, 2.5], "range_without_RPBE": [3.6, 2.9, 2.5]}}}, "in_rev-vdW-DF2": {"apart": {"Si2H6*": "Si to 1 Si and 2 Ti; H to 1 Ti (×3); Si to 1 Ti", "F*": "F to 1 Ti", "HF*": "F to 1 Ti", "SiH3SiH2*": "Si to 3 Si and 2 Ti; H to 1 Ti (×3); Si to 2 Ti"}, "along_the_path": {"before": {"eV_against_the_top_on_the_structures_mesh": -1.4, "parting_Si5–H8_Å": 1.77, "forming_H8–F9_Å": 2.52, "bonded": "Si to 1 Ti; H to 1 Ti (×3); Si to 1 Si and 2 Ti; F to 1 Si"}, "top": {"eV_against_the_top_on_the_structures_mesh": 0.0, "parting_Si5–H8_Å": 2.2, "forming_H8–F9_Å": 1.13, "bonded": "Si to 1 Ti; H to 1 Ti (×2); Si to 1 Si and 2 Ti; F to 1 Si"}, "after": {"eV_against_the_top_on_the_structures_mesh": -0.9, "parting_Si5–H8_Å": 4.79, "forming_H8–F9_Å": 1.02, "bonded": "Si to 1 Ti; H to 1 Ti (×2); Si to 1 Si and 2 Ti; F to 1 Ti"}}, "at_the_top": {"bonds_to_the_slab_Å": {"Si1–Ti(s)": [3.09], "H3–Ti(s)": [1.93], "Si5–Ti(s)": [2.66, 2.69], "Si5–Si(s)": [2.88], "H7–Ti(s)": [1.92], "F9–Si(s)": [2.01]}, "own_bonds_Å": {"Si1–H2": 1.5, "Si1–H3": 1.55, "Si1–H4": 1.5, "Si1–Si5": 2.38, "Si5–H6": 1.51, "Si5–H7": 1.63, "H8–F9": 1.13}, "bader_charge_e": -0.99, "bader_charges_e": {"Si1": 1.72, "H2": -0.63, "H3": -0.69, "H4": -0.64, "Si5": 0.95, "H6": -0.62, "H7": -0.64, "H8": 0.33, "F9": -0.76}, "work_function_eV": {"clean": 4.38, "with_it": 4.66}, "d_band_centre_of_the_bonded_atoms_when_clean_eV": 1.04, "largest_move_of_a_slab_atom_Å": 0.25, "wavenumbers_cm-1": "509i 72 101 125 134 177 216 226 243 383 403 442 502 570 600 640 710 801 887 1043 1051 1248 1449 1885 2030 2120 2139", "structure_Å": "Si1 0.00 0.00 2.63; H2 -0.44 1.19 3.44; H3 -1.32 -0.16 1.83; H4 -0.03 -1.20 3.52; Si5 2.17 0.42 1.75; H6 2.99 0.30 3.01; H7 2.12 2.05 1.84; H8 2.72 -1.68 1.40; F9 3.26 -2.60 1.76; Ti(s) -1.42 -0.71 -0.02; Si(s) 0.64 0.61 -0.68; Ti(s) 3.14 -0.43 -0.58; Ti(s) 2.29 2.44 -0.03; Si(s) 3.82 -3.12 -0.10"}}, "run_times": ["a search for a fragment's poses with the learned potential PET-MAD (80 atoms): 835 s on 16 vCPUs (Intel Xeon).", "a search for a step's saddles with the learned potential PET-MAD (81 atoms): 1,272 s on 16 vCPUs (AMD EPYC).", "rev-vdW-DF2 search for a saddle and its ends in our DFT code, with the learned potential PET-MAD choosing the steps, 2 runs (81 atoms): 411 to 1,105 s each on 16 vCPUs (AMD EPYC, Intel Xeon).", "rev-vdW-DF2 relaxation of a slab in our DFT code (72 atoms): 31 s on 16 vCPUs (AMD EPYC).", "rev-vdW-DF2 single point on a slab in our DFT code, with a search for lower electronic states, 3 runs (72 to 81 atoms): 14 to 344 s each on 16 vCPUs (AMD EPYC).", "r²SCAN+rVV10 single point on a slab in our DFT code, with a search for lower electronic states, 2 runs (72 to 81 atoms): 104 to 134 s each on 16 vCPUs (AMD EPYC, Intel Xeon).", "optB88-vdW single point on a slab in our DFT code, with a search for lower electronic states, 2 runs (72 to 81 atoms): 31 to 149 s each on 16 vCPUs (AMD EPYC, Intel Xeon).", "RPBE single point on a slab in our DFT code, with a search for lower electronic states, 2 runs (72 to 81 atoms): 40 to 43 s each on 16 vCPUs (AMD EPYC, Intel Xeon).", "searches for saddles and their ends with a learned potential, and not DFT (81 atoms): 23 s on one shared H100.", "rev-vdW-DF2 force constants of an adsorbate by finite differences in our DFT code, 2 runs (81 atoms): 338 to 397 s each on 16 vCPUs (AMD EPYC, Intel Xeon)."]}